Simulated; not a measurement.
{"formula": "Ti11Ni4Ga9", "space_group": "Cmmm", "property": "Bader charges", "method": {"name": "r²SCAN, with Bader's analysis of the density", "program": "our DFT code", "known_error": "In our tests on over 100 crystals, our DFT code's and VASP's mean charges of an element differed by 0.01 e in the median, and by about 0.3 e at most, in perchlorates, where our DFT code's match a calculation with all the electrons."}, "notes": ["Sites are numbered by element in the order of the structure's list, and are given only where an element's atoms differ by 0.05 e or more.", "A Bader charge is not an oxidation state: in a salt it's usually smaller, and in an alloy it also counts how the atoms share the space.", "Our own script averages the atoms' charges, and gives any maximum of the density on a bond between two like atoms of a non-metal or metalloid to those atoms.", "Electrons between the atoms, as in an electride, count as an atom's unless the density has a maximum there.", "The remaining notes are on the crystal's structure and ground state.", "r²SCAN can give a metal moments that are too large, or that the real one lacks, and can choose the wrong order."], "caution": "The crystal's structure or ground state is in some doubt; see the notes after the results.", "structure": {"cell": {"a": 12.546, "b": 18.951, "c": 2.99}, "sites": [["Ti", "2a", 0, 0, 0], ["Ti", "4g", 0.3112, 0, 0], ["Ti", "4i", 0, 0.1573, 0], ["Ti", "4i", 0, 0.3763, 0], ["Ti", "8p", 0.2311, 0.1787, 0], ["Ni", "8q", 0.1542, 0.3991, 0.5], ["Ga", "2c", 0.5, 0, 0.5], ["Ga", "8q", 0.103, 0.2672, 0.5], ["Ga", "8q", 0.1467, 0.0719, 0.5]], "relaxed_in": "r²SCAN", "starting_structure": "a calculated one from the Alexandria database"}, "values": {"mean_charges_e": {"Ti": 1.15, "Ni": -1.28, "Ga": -0.84}, "charges_of_unlike_sites_e": {"Ti1": 1.02, "Ti2": 1.36, "Ti3": 0.93, "Ti4": 1.35, "Ti5": 1.09, "Ga1": -0.54, "Ga2": -0.87, "Ga3": -0.88}, "mean_basin_volumes_Å3": {"Ti": 11.3, "Ni": 15.8, "Ga": 18.7}}, "ground_state": {"method": "r²SCAN", "program": "our DFT code", "energy_above_hull_meV_per_atom": 32, "magnetic_order": "ferromagnetic", "kind_of_order_is_decided_in_this_method": false}, "notes_on_the_results": {"notes": ["The remaining notes are on the crystal's structure and ground state.", "The magnetic order is undecided, since the lowest states are too close to rank with confidence."]}, "run_times": {"this_property": ["Our DFT code, r²SCAN single point with Bader charges (24 atoms, 240 k-points, spin-polarised): 65 s on 16 vCPUs (AMD EPYC)."]}}